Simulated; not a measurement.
{"formula": "Rb2NpS4", "space_group": "I4/mmm", "property": "Mössbauer parameters", "of": {"nucleus": "237Np"}, "method": {"name": "r²SCAN+rVV10", "program": "dft", "known_error": "In our tests its isomer shifts missed 6 measured ones by 6 mm/s on average, of a range of 92."}, "notes": ["The parameters are for atoms at rest. They are calculated with harder PAW data than usual. Velocities are for the γ ray of 59.54 keV. The coupling is eQVzz, for the ground level's tabulated quadrupole moment Q of +3886 mb (Stone, IAEA, INDC(NDS)-0833, 2021).", "The isomer shift is against NpAl₂, from the density at the nucleus by a straight line that is fitted to the measured shifts of 6 sites. So few sites, of which only one is in a metal, make the known error itself unsure. The one of Np(VI) was missed by 16 mm/s when it was left out of the fit. We haven't compared this nucleus's calculated couplings with measured ones.", "Spin–orbit coupling is left out, which can move the gradients at and beside Np. In our tests it moved some heavy elements' by next to nothing, and Bi's in Bi₂Se₃ by over half.", "The gradients are those of the magnetic state, whose order, uneven filling of the orbitals or slight distortion can give a site a gradient or an asymmetry that the structure's symmetry forbids.", "The remaining notes are on the crystal's structure and ground state.", "A partly filled 5f shell has several states in r²SCAN, and a calculation can end in one that is up to 0.1 eV per atom above the lowest, with another gap and another ranking of the magnetic orders.", "The ground state's moments on neptunium are the spins alone, without the orbital moments that spin–orbit coupling brings. The real moments on neptunium, and their order, may be quite different, or they may vanish.", "r²SCAN puts the filled 5f levels of neptunium too high and the empty ones too low, so the real gap may be much wider than r²SCAN's.", "The ground state's two gaps alone don't show whether spin–orbit coupling has inverted the bands.", "With spin–orbit coupling a gap in r²SCAN+rVV10 is usually too narrow, unless the bands are inverted, so it needn't be nearer the real one than the gap without.", "r²SCAN+rVV10 can choose the wrong magnetic order, or give one to a crystal that really has none."], "structure": {"cell": {"a": 5.129, "c": 16.317}, "sites": [["Rb", "4e", 0, 0, 0.3545], ["Np", "2a", 0, 0, 0], ["S", "4c", 0, 0.5, 0], ["S", "4e", 0, 0, 0.1497]], "relaxed_in": "r²SCAN+rVV10", "starting_structure": "a calculated one from the Alexandria database"}, "values": {"sites": {"Np": {"isomer_shift_mm_per_s": -34, "quadrupole_coupling_mm_per_s": null}}}, "ground_state": {"method": "r²SCAN+rVV10", "program": "dft", "energy_above_hull_meV_per_atom": 117, "magnetic_order": "antiferromagnetic"}, "notes_on_the_results": {"notes": ["At Np the calculation gives a quadrupole coupling eQVzz of −24.06 mm/s, from Vzz = −12.3 along c (towards a neighbouring S) and η = 0.00, with Vzz in 10²¹ V/m².", "No quadrupole coupling is given as a value, since the f shell may be partly filled, and this calculation can't be relied on for which of its orbitals are filled.", "No hyperfine field is given, since at Np it usually comes mostly from the 5f electrons' orbital moment, which needs spin–orbit coupling."]}, "run_times": {"this_property": ["r²SCAN+rVV10 single point with electric field gradients (14 atoms, 200 k-points, spin-polarised, 800 eV cutoff): 2.0 min on 16 vCPUs (Intel Xeon)."]}}